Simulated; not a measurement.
{"formula": "KBaBi", "space_group": "P6_3/mmc", "property": "refractive index and optical absorption", "method": {"name": "r²SCAN+rVV10 by independent particles, moved to HSE06's gap, without excitons, local fields, phonons or spin–orbit coupling", "program": "dft", "known_error": "In our test on PbTe, whose gap spin–orbit coupling nearly closes, this method falsely made it a solar cell of 28% efficiency."}, "notes": ["If p, d or f levels of Bi form a band edge, spin–orbit coupling mixes them, which can shrink the spread between polarisations.", "The remaining notes are on the crystal's structure and ground state.", "The ground state's two gaps alone don't show whether spin–orbit coupling has inverted the bands.", "Without spin–orbit coupling, the gap in r²SCAN+rVV10 of a compound of Pb, Bi or Po can be far wider than the real one, as it is in PbTe and Bi₂Te₃.", "With spin–orbit coupling a gap in r²SCAN+rVV10 is usually too narrow, unless the bands are inverted, so it needn't be nearer the real one than the gap without."], "caution": "Some of these results are doubtful; see the notes after them.", "values": {"refractive_index_at_long_wavelengths": 3.08, "electronic_permittivity": 9.46, "refractive_index_at_589_nm": 3.75, "refractive_index_at_589_nm_by_polarisation": {"across c": 3.76, "along c": 3.73}, "birefringence_at_long_wavelengths": 0.112, "birefringence_at_589_nm": 0.033, "abbe_number": null, "onset_of_direct_absorption_at_1_per_μm_eV": 1.14, "onset_above_band_gap_eV": 0.79, "onset_of_direct_absorption_at_10_per_μm_eV": 1.7, "direct_absorption_at_589_nm_per_μm": 20, "efficiency_of_an_ideal_solar_cell_0.5_μm_thick_by_direct_absorption_percent": 5.2}, "structure": {"cell": {"a": 6.083, "c": 7.486}, "sites": [["K", "2a", 0, 0, 0], ["Ba", "2c", "1/3", "2/3", 0.25], ["Bi", "2d", "1/3", "2/3", 0.75]], "relaxed_in": "r²SCAN+rVV10", "starting_structure": "a calculated one from the Open Quantum Materials Database"}, "ground_state": {"method": "r²SCAN+rVV10", "program": "dft", "energy_above_hull_meV_per_atom": 0, "magnetic_order": "none"}, "notes_on_the_results": {"notes": ["Spin–orbit coupling takes much of HSE06's gap, so this spectrum, which lacks it, may be far from the real one.", "Every transition is moved down by 0.02 eV, which makes the least direct gap 0.36 eV, as in HSE06. That is also its band gap.", "The transition across r²SCAN+rVV10's least direct gap, at Γ, is allowed: its Kane energy 2|p|²/m is 1.01 eV, as a mean over polarisations (0.00 across c and 3.0 along c).", "Direct absorption that is under 1 per μm, but can still matter in a thick piece, begins at the least direct gap of 0.36 eV.", "Some polarisation reaches 1 per μm at 1.10 eV, and at 1.29 eV all of them do, a spread of 0.18 eV. By axis, it is first reached at 1.29 eV across c and 1.10 eV along c.", "Up to 7 eV, the mean ε₂, smoothed by 0.1 eV, has peaks of 14 at 2.8 eV and 11 at 3.8 eV.", "Light of 589 nm lies above the direct gap, so the index there is the real part of a complex one, which we haven't tested and which can change fast with the wavelength. The mean index rises by 0.1323 from 656 to 486 nm, for an Abbe number of 20.8, which doesn't count, since the crystal absorbs at or near those wavelengths.", "Sunlight (AM1.5G) offers 67.6 mA/cm² above the band gap of 0.36 eV, of which a film 500 nm thick on a mirror, with no reflection at its front, absorbs 49.9. With only the radiative loss of a perfect absorber with that gap, a film's efficiency would be 5.2%.", "Spin–orbit coupling, which is left out, narrows the least direct gap by 0.17 eV, and may move the onsets by as much. A solar cell's efficiency could be far from this one.", "Spin–orbit coupling may invert these bands, which would make this spectrum's edge false.", "The onsets share the error of HSE06's gap. In our tests on 27 semiconductors to which it gave under 1 eV, HSE06 missed the measured gap by 0.2 eV on average."]}, "run_times": {"this_property": ["HSE06 single point with band energies (6 atoms, 100 k-points, bands at 1 k-point): 13 s on 16 vCPUs (AMD EPYC).", "r²SCAN+rVV10 single point with independent-particle optics (6 atoms, 180 k-points, 85 bands, k·p interpolation between the k-points): 36 s on 4 vCPUs (Intel Xeon).", "r²SCAN+rVV10 single point with independent-particle optics (6 atoms, 180 k-points, 1 k-point for the optics, 19 empty bands): 15 s on 4 vCPUs (Intel Xeon).", "Together these used 6.9 vCPU-minutes."]}}